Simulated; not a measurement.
{"material": "amorphous SiO₂/largely crystalline HfO₂ with an oxide layer of 50% Al and 50% Ce, at 10.9×10¹⁴ cations/cm²", "family": "thinner and thicker dipole layers between amorphous silica and largely crystalline hafnia", "design": {"dopant": "Al", "codopant": "Ce", "share": 50, "cations": 12}, "added_cations_1e14_per_cm2": {"Al": 5.44, "Ce": 5.44}, "method": "Learned potentials made this structure. NEP89 quenched the two films, and PET-MAD relaxed them, and then, with every mass set to 25 u, melted the middle of the stack at 5000 K, held it at 3200 K for 4.5 ps, cooled it to 1400 K in 9 ps and then to 100 K, and relaxed it. r²SCAN at 500 eV (PAW, Γ point, dipole correction) then relaxed it for up to 12 steps, towards 0.12 eV/Å. Atoms tagged 0 stayed where the potentials put them, and those tagged 2 moved as one body. The undoped stacks' and crystalline oxides' values were calculated beforehand in the DFT code, with the same PAW files. A threshold shift is the vacuum step of a blank, which is the same stack with a layer of HfO₂, less this stack's. The blank's layer has as many cations as this one. What HSE06 adds to the blank is taken from a blank with eight. No cell was tested for whether bonds still join the silica to the hafnia.", "check_against_measurements": "At this dose the method failed its check. With La, Al and Y, mean shifts from the blank were 0.37 V off, where predicting no shift gives 0.29, though the three came out in the measured order. From the stack with no layer, which wasn't the check's zero, they were 0.20 V off. The measured values were interpolated or scaled from other doses, and the other elements and quantities are unchecked at this one. Measured with Al alone, in other stacks: +40 mV for each 10¹⁴/cm² (Suarez-Segovia et al., IEEE Electron Device Letters), and +0.12 V for 0.56 nm of its oxide (Zheng et al., IEEE Transactions on Electron Devices, 2022). No measured shift was compared for Ce.", "limits": "There is no silicon channel, gate metal or fixed charge, and the layer was put at the interface by hand. The potentials have no explicit long-range electrostatics. PET-MAD's energies favour large dipoles more than r²SCAN's do, so it probably exaggerates differences between layers. The slab's free faces can set its gap. The melt's height is fixed by an assumed volume for each oxide, which the added thickness mostly repeats.", "note": "This is one small glass. Its step scatters from glass to glass by 0.6 to 1.2 V, depending on the layer, so only the mean of many is a prediction. A state's shares are as the DFT code divides it among the atoms, and another division would give other shares.", "zero_of_the_shifts": "The blank only adds HfO₂ to HfO₂, which should shift nothing, yet its vacuum step lies 0.41 ± 0.05 V from that of the stack with no layer, for an unknown cause. So the zero of these shifts is unsure by about that much, and those from the blank were mostly more negative than the measured ones.", "threshold_shift_of_all_cells_V": {"mean": -0.475, "standard_error": 0.065, "cells": 122, "mean_from_the_stack_with_no_layer": -0.058}, "r2SCAN": {"vacuum_step_hafnia_less_silica_eV": -0.311, "slab_gap_eV": 1.523, "highest_filled_state_shares": {"O": 0.95, "Si": 0.0, "Hf": 0.04, "Ce": 0.01, "Al": 0.0}, "lowest_empty_state_shares": {"O": 0.04, "Si": 0.0, "Hf": 0.0, "Ce": 0.96, "Al": 0.0}, "threshold_shift_V": -1.406, "largest_force_left_eV_per_angstrom": 0.1, "dopants": {"Al": {"effective_coordination_number": 4.14, "oxygen_bond_angstrom": 1.788, "share_of_its_oxygens_on_Si": 0.42, "share_of_its_oxygens_on_Hf": 0.32}, "Ce": {"effective_coordination_number": 5.33, "oxygen_bond_angstrom": 2.259, "share_of_its_oxygens_on_Si": 0.04, "share_of_its_oxygens_on_Hf": 0.65}}, "Si_O_Si_bridges": 44, "oxygens_on_one_Si": 8, "O_O_bonds": 0}, "structure_from_the_learned_potentials": {"cell_angstrom": [10.5, 10.5, 30.0], "elements": "O O Si O O O O O O Si Si Si Si O O Si O Si O O O Si Si O O Si O O Si O O O O Si O Si Si O O Si O O O O O O O O Si O O O Si O O O O Si Si Si Si O Si Si O O O O O Si O O Hf O O Hf O Hf Hf O O O Hf Hf O O Hf O Hf O Hf O O O Hf O Hf O O O O O Hf O O O O O O O O O O O O O O O O Hf O O Hf Hf O O O Hf O O Hf Hf O O O Hf O O Hf Hf O Hf Hf Hf Ce O O Al O Ce Al O O Al O O O O O Al O O Ce O O Al O Ce Ce O Ce O O O O O Al", "tags": "110010010100100011101110111010101001111001101001011001010110000100111010212121212121211122222212111112212222111211112111111211222211222212212122111111111111111111111111111111111", "positions_angstrom": [[9.353, 2.889, 12.576], [4.293, 8.164, 9.818], [0.344, 5.976, 6.112], [9.718, 9.804, 5.3], [5.387, 7.089, 11.786], [4.152, 6.838, 7.798], [7.251, 0.693, 5.184], [9.389, 5.726, 14.823], [0.529, 8.757, 7.419], [8.247, 9.787, 10.623], [0.458, 9.596, 8.791], [3.5, 6.407, 6.372], [1.472, 5.872, 11.758], [6.832, 5.11, 6.662], [0.654, 3.058, 7.843], [5.507, 4.121, 6.53], [6.996, 10.206, 9.662], [6.364, 8.117, 12.547], [7.486, 5.192, 8.992], [6.113, 8.684, 7.804], [2.367, 1.982, 9.947], [6.037, 4.396, 9.278], [5.658, 5.62, 14.024], [4.323, 5.068, 5.915], [7.658, 8.623, 11.675], [1.208, 8.657, 11.545], [4.191, 2.712, 11.812], [5.189, 3.599, 8.038], [0.943, 2.058, 9.106], [5.562, 2.706, 5.658], [5.716, 4.608, 12.75], [8.28, 10.356, 7.388], [8.512, 0.625, 11.475], [6.818, 10.139, 8.071], [4.544, 0.043, 5.268], [2.84, 1.839, 11.558], [5.74, 3.186, 11.975], [5.04, 5.518, 9.813], [9.502, 9.36, 9.658], [5.759, 1.071, 5.822], [3.595, 9.379, 7.419], [0.592, 7.16, 11.347], [6.336, 3.344, 10.469], [9.48, 6.137, 7.041], [3.228, 2.211, 14.791], [8.721, 3.647, 7.392], [3.735, 7.748, 5.41], [1.5, 9.211, 10.012], [0.486, 8.895, 5.785], [10.345, 2.401, 10.238], [6.831, 6.956, 13.782], [1.92, 6.02, 6.589], [4.563, 8.34, 8.223], [6.767, 2.184, 12.781], [1.916, 9.595, 5.34], [0.599, 4.596, 11.336], [0.292, 7.362, 5.215], [4.355, 6.715, 10.609], [8.308, 1.615, 12.74], [8.717, 0.44, 5.916], [3.476, 9.358, 5.79], [0.119, 4.393, 5.633], [10.071, 3.192, 6.627], [0.175, 3.073, 11.668], [9.642, 1.796, 5.915], [0.574, 0.648, 8.415], [8.234, 8.277, 19.048], [1.663, 5.818, 13.382], [4.25, 6.339, 14.241], [8.234, 5.179, 7.529], [8.92, 8.644, 14.774], [5.866, 0.78, 7.418], [6.627, 5.988, 23.289], [5.133, 8.332, 19.016], [4.878, 7.102, 22.998], [6.633, 7.047, 19.625], [6.626, 4.615, 24.761], [4.825, 4.367, 20.643], [1.38, 3.325, 24.389], [6.637, 8.476, 21.07], [3.129, 4.616, 24.76], [10.122, 1.323, 17.278], [8.379, 8.575, 24.385], [1.627, 8.886, 16.464], [1.381, 9.83, 22.802], [10.18, 3.213, 21.007], [8.475, 4.358, 20.711], [10.181, 5.77, 20.901], [3.127, 5.988, 23.286], [3.128, 9.865, 24.761], [10.128, 0.742, 23.285], [10.128, 4.618, 24.762], [3.128, 2.175, 24.816], [6.628, 7.425, 24.814], [1.38, 9.387, 20.731], [1.38, 4.579, 22.805], [9.966, 7.124, 19.118], [8.529, 3.063, 19.097], [5.014, 5.779, 19.194], [6.625, 0.567, 21.083], [1.496, 2.39, 12.368], [8.376, 4.58, 22.806], [8.379, 3.324, 24.388], [3.14, 5.755, 21.159], [10.128, 2.177, 24.813], [3.127, 7.424, 24.811], [4.878, 1.853, 22.998], [10.128, 7.428, 24.813], [5.259, 1.033, 16.141], [8.152, 5.696, 19.148], [10.017, 8.5, 20.813], [8.377, 9.829, 22.801], [1.479, 7.132, 15.384], [9.946, 0.526, 21.162], [4.874, 3.001, 18.994], [1.372, 7.742, 19.448], [8.378, 7.104, 22.997], [3.277, 8.485, 20.777], [6.635, 5.756, 21.212], [6.666, 1.968, 19.249], [3.244, 0.47, 21.111], [6.638, 3.276, 20.783], [10.08, 1.72, 19.462], [6.628, 0.739, 23.288], [8.3, 0.487, 19.056], [3.059, 3.217, 20.809], [10.128, 9.868, 24.754], [1.379, 8.575, 24.385], [4.878, 9.826, 22.804], [1.38, 1.856, 22.998], [8.333, 9.659, 20.688], [1.413, 4.433, 20.644], [4.879, 4.577, 22.803], [6.629, 2.175, 24.814], [6.629, 9.866, 24.76], [4.879, 8.572, 24.387], [5.049, 0.432, 18.973], [8.378, 1.856, 22.997], [3.128, 0.739, 23.289], [3.31, 7.053, 19.27], [1.378, 7.105, 22.996], [4.959, 9.698, 20.669], [10.127, 5.99, 23.289], [4.879, 3.324, 24.387], [4.815, 9.613, 16.933], [6.901, 9.444, 16.741], [2.648, 0.143, 16.998], [2.776, 7.267, 14.119], [0.582, 10.184, 15.19], [8.85, 10.073, 16.904], [0.62, 5.633, 14.902], [3.153, 0.384, 12.133], [2.237, 5.313, 18.845], [8.27, 7.064, 14.996], [0.966, 4.184, 15.861], [2.796, 3.028, 17.233], [0.189, 9.529, 12.416], [5.462, 9.306, 13.111], [2.944, 6.048, 11.078], [1.362, 4.364, 17.63], [7.686, 6.576, 16.603], [6.848, 2.923, 17.301], [1.544, 1.819, 15.68], [2.582, 8.332, 12.487], [10.333, 5.458, 17.84], [3.726, 9.621, 13.165], [1.024, 3.12, 18.953], [3.039, 1.691, 19.174], [4.891, 2.998, 16.25], [8.812, 0.769, 14.022], [8.317, 4.685, 17.008], [1.231, 0.344, 19.369], [6.126, 4.737, 15.294], [10.402, 8.54, 17.473], [3.179, 7.975, 17.427], [3.287, 8.966, 14.795], [9.877, 9.836, 13.917]]}, "structure_after_r2SCAN": {"cell_angstrom": [10.5, 10.5, 30.0], "elements": "O O Si O O O O O O Si Si Si Si O O Si O Si O O O Si Si O O Si O O Si O O O O Si O Si Si O O Si O O O O O O O O Si O O O Si O O O O Si Si Si Si O Si Si O O O O O Si O O Hf O O Hf O Hf Hf O O O Hf Hf O O Hf O Hf O Hf O O O Hf O Hf O O O O O Hf O O O O O O O O O O O O O O O O Hf O O Hf Hf O O O Hf O O Hf Hf O O O Hf O O Hf Hf O Hf Hf Hf Ce O O Al O Ce Al O O Al O O O O O Al O O Ce O O Al O Ce Ce O Ce O O O O O Al", "tags": "110010010100100011101110111010101001111001101001011001010110000100111010212121212121211122222212111112212222111211112111111211222211222212212122111111111111111111111111111111111", "positions_angstrom": [[9.345, 3.055, 12.484], [4.306, 8.207, 9.807], [0.344, 5.976, 6.112], [9.718, 9.804, 5.3], [5.445, 7.162, 11.728], [4.152, 6.838, 7.798], [7.251, 0.693, 5.184], [9.448, 6.042, 14.688], [0.529, 8.757, 7.419], [8.284, 9.887, 10.59], [0.458, 9.596, 8.791], [3.5, 6.407, 6.372], [1.493, 6.003, 11.717], [6.832, 5.11, 6.662], [0.654, 3.058, 7.843], [5.507, 4.121, 6.53], [7.013, 10.276, 9.649], [6.424, 8.256, 12.4], [7.495, 5.23, 8.981], [6.113, 8.684, 7.804], [2.387, 2.088, 9.889], [6.049, 4.426, 9.259], [5.763, 5.87, 13.901], [4.323, 5.068, 5.915], [7.752, 8.67, 11.567], [1.295, 8.778, 11.469], [4.208, 2.911, 11.731], [5.189, 3.599, 8.038], [0.95, 2.066, 9.089], [5.562, 2.706, 5.658], [5.776, 4.752, 12.708], [8.28, 10.356, 7.388], [8.517, 0.718, 11.469], [6.818, 10.139, 8.071], [4.544, 0.043, 5.268], [2.872, 2.021, 11.489], [5.766, 3.32, 11.948], [5.059, 5.549, 9.8], [9.531, 9.414, 9.652], [5.759, 1.071, 5.822], [3.595, 9.379, 7.419], [0.619, 7.303, 11.334], [6.394, 3.4, 10.453], [9.48, 6.137, 7.041], [3.429, 2.7, 14.564], [8.721, 3.647, 7.392], [3.735, 7.748, 5.41], [1.58, 9.231, 9.918], [0.486, 8.895, 5.785], [10.366, 2.461, 10.216], [6.905, 7.192, 13.661], [1.92, 6.02, 6.589], [4.563, 8.34, 8.223], [6.779, 2.315, 12.768], [1.916, 9.595, 5.34], [0.598, 4.742, 11.282], [0.292, 7.362, 5.215], [4.381, 6.757, 10.584], [8.324, 1.773, 12.691], [8.717, 0.44, 5.916], [3.476, 9.358, 5.79], [0.119, 4.393, 5.633], [10.071, 3.192, 6.627], [0.187, 3.214, 11.602], [9.642, 1.796, 5.915], [0.574, 0.648, 8.415], [8.465, 8.83, 18.774], [1.738, 6.013, 13.323], [4.338, 6.541, 14.158], [8.234, 5.179, 7.529], [9.09, 8.922, 14.561], [5.866, 0.78, 7.418], [6.858, 6.636, 22.985], [5.322, 8.886, 18.74], [5.109, 7.75, 22.694], [6.857, 7.619, 19.308], [6.857, 5.264, 24.457], [5.062, 4.949, 20.36], [1.611, 3.973, 24.085], [6.853, 9.072, 20.755], [3.36, 5.264, 24.456], [10.351, 1.869, 16.971], [8.61, 9.223, 24.081], [1.808, 9.302, 16.258], [1.612, 10.478, 22.498], [10.399, 3.793, 20.727], [8.706, 4.937, 20.445], [10.423, 6.366, 20.606], [3.358, 6.636, 22.982], [3.359, 10.514, 24.457], [10.359, 1.39, 22.981], [10.359, 5.266, 24.458], [3.36, 2.823, 24.512], [6.86, 8.073, 24.51], [1.598, 9.978, 20.442], [1.611, 5.228, 22.501], [10.192, 7.682, 18.836], [8.741, 3.629, 18.816], [5.242, 6.334, 18.897], [6.847, 1.165, 20.77], [1.522, 2.559, 12.312], [8.608, 5.228, 22.502], [8.61, 3.972, 24.085], [3.363, 6.368, 20.853], [10.359, 2.825, 24.509], [3.358, 8.072, 24.508], [5.109, 2.501, 22.694], [10.359, 8.076, 24.509], [5.444, 1.362, 15.732], [8.384, 6.236, 18.875], [10.251, 9.076, 20.524], [8.608, 10.478, 22.497], [1.565, 7.484, 15.236], [10.169, 1.115, 20.86], [5.127, 3.568, 18.735], [1.599, 8.366, 19.093], [8.609, 7.752, 22.693], [3.484, 9.083, 20.492], [6.866, 6.373, 20.907], [6.881, 2.501, 19.027], [3.475, 1.072, 20.81], [6.879, 3.876, 20.52], [10.3, 2.276, 19.171], [6.859, 1.387, 22.984], [8.534, 1.033, 18.757], [3.292, 3.819, 20.534], [10.358, 10.516, 24.451], [1.61, 9.223, 24.081], [5.109, 10.474, 22.5], [1.611, 2.504, 22.694], [8.565, 10.22, 20.404], [1.634, 5.007, 20.375], [5.11, 5.226, 22.499], [6.86, 2.823, 24.51], [6.86, 10.514, 24.456], [5.11, 9.22, 24.083], [5.258, 0.989, 18.65], [8.609, 2.504, 22.693], [3.359, 1.387, 22.985], [3.522, 7.599, 19.021], [1.609, 7.753, 22.692], [5.175, 10.273, 20.377], [10.358, 6.638, 22.985], [5.11, 3.972, 24.083], [4.995, 10.041, 16.668], [7.114, 9.84, 16.464], [2.834, 0.576, 16.718], [2.887, 7.5, 14.02], [0.777, 10.567, 14.953], [8.996, 10.59, 16.627], [0.675, 5.995, 14.806], [3.193, 0.562, 12.021], [2.442, 5.862, 18.562], [8.359, 7.41, 14.845], [1.054, 4.532, 15.694], [3.021, 3.524, 16.989], [0.328, 9.763, 12.262], [5.547, 9.499, 12.858], [2.954, 6.125, 11.015], [1.58, 4.858, 17.388], [7.771, 6.994, 16.45], [7.082, 3.216, 17.017], [1.728, 2.234, 15.466], [2.688, 8.474, 12.36], [10.552, 5.986, 17.567], [3.826, 9.801, 12.979], [1.252, 3.656, 18.702], [3.268, 2.266, 18.922], [5.099, 3.35, 16.006], [8.903, 0.998, 13.984], [8.507, 5.098, 16.843], [1.448, 0.916, 19.068], [6.329, 5.081, 15.182], [10.535, 9.058, 17.187], [3.416, 8.409, 17.129], [3.425, 9.229, 14.608], [10.048, 10.115, 13.762]]}, "run_times": ["melt and quench of 2 cells with the learned potential PET-MAD, 64 runs (177 atoms): 2,208 to 4,843 s each on 4 vCPUs (AMD EPYC, Intel Xeon).", "r²SCAN relaxation, 127 runs (177 atoms): 506 to 12,526 s each on 16 vCPUs (AMD EPYC, Intel Xeon).", "HSE06 single point, 4 runs (177 atoms): 598 to 713 s each on 16 vCPUs (AMD EPYC).", "r²SCAN relaxation, with no result as it passed its time limit: 21,604 s on 16 vCPUs (AMD EPYC)."]}